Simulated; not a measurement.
{"title": "H₂O adding across the Zr–O back bond of (*O)₃ZrF, on α-cristobalite SiO₂(101) with 4.9 single silanols per nm²", "sort": "addition across a back bond", "process": "chemical etching, by neutral molecules or atoms in a vacuum, with no ions, light or solvent", "equation": "(*O)₃ZrF + H₂O(g) → (*O)₂ZrF(OH)···*OH", "notation": "A star marks an atom that is bound to the rest of the solid, a dot a dangling bond, and (g) one molecule or atom in the gas.", "surface": "α-cristobalite SiO₂(101) with 4.9 single silanols per nm². Zr took the place of the reacting Si atom. On the reacting Zr atom, F took the place of OH.", "molecules": ["H₂O, water"], "series": [{"series": "A molecule breaks one of a surface atom's bonds (the proton's relay: none; the surface: α-cristobalite SiO₂(101) with 4.9 single silanols per nm²; the site: 1; the bond: to *O (a back bond); the atom's end groups: F; the atom's bonds to the solid: 3; the reacting element: Zr)", "what_changes": "the etchant", "here": "H₂O"}, {"series": "A molecule breaks one of a surface atom's bonds (the etchant: H₂O; the proton's relay: none; the surface: α-cristobalite SiO₂(101) with 4.9 single silanols per nm²; the site: 1; the bond: to *O (a back bond); the atom's end groups: F; the atom's bonds to the solid: 3)", "what_changes": "the reacting element", "here": "Zr"}, {"series": "A molecule breaks one of a surface atom's bonds (the etchant: H₂O; the proton's relay: none; the surface: α-cristobalite SiO₂(101) with 4.9 single silanols per nm²; the site: 1; the atom's end groups at first: F; the reacting element: Zr; the kind of bond: one to the solid; the earlier steps' gas: HF)", "what_changes": "the number of earlier steps on that atom", "here": "0, (*O)₃ZrF, bond to *O (a back bond)"}], "method": {"slab": "The slab was cut from the bulk crystal, with two sheets of tetrahedra. Its lowest layers are held at the bulk's places, and their cut bonds are capped with H. Its top was annealed with the learned potential PET-MAD-S 1.6, and r²SCAN+rVV10 then chose among several forms. For this record DFT relaxed all but the 40 held atoms of the slab's 111 (ZrSi₃₁H₁₅O₆₃F), in a periodic cell of 12.86 by 12.86 Å at 99° (1.63 nm²) that is 25 Å high. The cell's sides and the held atoms' places were set beforehand, with our DFT code, another plane-wave PAW code.", "dft": "Plane-wave PAW DFT in VASP 6.6.1, with a cutoff of 500 eV, the Γ point alone, Gaussian smearing of 0.01 eV and a dipole correction. Each gas is one molecule in a box, at the same cutoff. The PAW datasets are VASP's F_GW_new, H_GW, O_GW_new, Si and Zr_sv_GW, whose projectors are applied in real space on slabs. Structures were converged on r²SCAN+rVV10's own forces, to 0.03 eV/Å unless a doubt says otherwise, by our optimiser, in which a learned potential only chooses the next point. Each energy is then a single point from a fresh start, with its total moment held at a whole number. Where a closed shell on a slab had orbitals that polarise easily, or a narrow gap, a start with opposed moments was tried too, and a triplet if that won, if the gap was narrow or, in r²SCAN+rVV10, if one atom had filled and empty levels close together. A molecule with a small gap was tried at other total moments. Other methods began from r²SCAN+rVV10's moments, and on a slab kept an open shell's total. The lowest state is given, and that search can miss a lower one. The values in HSE06-D3(BJ), rev-vdW-DF2 and RPBE are such single points on r²SCAN+rVV10's structures, and not those methods' own minima or saddles. RPBE has no dispersion term, so can put a state that dispersion binds, as it does a large adsorbed molecule, far too high. Short launches in RPBE start each run, seed its spins, and print the charges of r²SCAN+rVV10's orbitals, which they then hold still. Their energies and forces, of which VASP can warn, aren't used. HSE06's exact exchange is on VASP's coarser grid (PRECFOCK = Fast), which by an estimate puts about 1% of such cases off by 0.02 to 0.05 eV, or over 10% of a small value.", "search": "Paths were searched with the potential PET-MAD (PET-MAD-S 1.6, learned from r²SCAN without spin), with D3(BJ) added. From 3 choices of reacting atoms it relaxed 179 poses with the bonds half made, tried to climb from 26 of them to saddles, and drove the bonds from 16 other starts, and found 41 paths, repeats included. 7 of the lowest paths were then tried in DFT. The record gives one that runs downhill from the gas if there is one, and otherwise the lowest, preferring those without side reactions. Each saddle has a negative curvature in DFT, and was followed down on both sides. A lower path, or another reaction altogether, may exist. Any barrier between the gas and the path's start wasn't searched for in DFT. Beside those counts, a second search from 39 new starts, with another learned potential, offered DFT two further paths. The path that is given came from it. The lowest product was also sought by a second search, from new starts.", "clusters": "A value “on a cluster” is the slab's in HSE06-D3(BJ), plus the named method's less HSE06-D3(BJ)'s on H7FO4SiZr, which is cut from each structure around the reacting atoms, with H on its 5 cut bonds. A gas is its own cluster. Those runs are PySCF's, all-electron and scalar-relativistic (X2C), with density fitting and no counterpoise correction. The functionals are in x2c-TZVPPall with added diffuse functions, and the VV10 and rVV10 terms are evaluated on densities that were converged without them. CCSD(T) is on restricted Hartree–Fock orbitals in x2c-TZVPPall, with a frozen core, and without the empty natural orbitals that MP2 and HSE06 hardly fill. MP2 adds those orbitals and the step to x2c-QZVPPall with diffuse functions, without extrapolating. Whatever the cluster leaves out, such as most of a molecule's binding by dispersion, stays the hybrid's. As a test of the cut, the change from r²SCAN+rVV10 to HSE06-D3(BJ) in the barrier differs by 0.02 eV between cluster and slab, or 3% of that value. In six steps of deposition, ωB97M-V's values on a cluster lay a mean 0.07 eV (6%) from its values on the whole slab in our DFT code, mostly binding more, and 0.19 eV (25%) for one adsorption.", "zero_point_terms": "They are harmonic, from the vibrations of 9 atoms at and around the reacting bonds, with all the others held. DFT's are from central differences of 0.03 Å, which soften the turning of an X–H, so that a free H₂'s or HF's reads up to about 200i cm⁻¹. "}, "known_errors": ["Where 17 saddles from the same search were set against experiments, mostly for small molecules on silicon and metals, r²SCAN+rVV10's energy from the gas was off by 0.38 eV on average (70% of their mean size), and too low in 16. Against seven measured activation energies of eliminations from silanes, halodisilanes and germanes in the gas, r²SCAN+rVV10 with zero-point terms was off by 0.18 eV on average (8%), and missed our mark on the changes between like reactions (0.28 eV off, or about 100% of their mean size). On those molecules ωB97M-V (7%) and CCSD(T) (5%) met our marks. The highest step of one atom's removal didn't predict the measured activation energies of eight whole etches of Si and SiO₂, and missed our mark. Three of those, all by halogens or their atoms, had a stage for which no path to a stable product was found, and the other five were off by 0.8 eV on average (about 80%). These checks, and any counts of repeated searches, are from calculations in our DFT code, another code. The quickest 26 of 28 steps that were searched afresh in both codes had the same sort of outcome, though in one a search found only a part of the path. Their r²SCAN+rVV10 barriers and other energies differed by a mean 0.018 eV (under 2%), and by at most 0.05 eV but for two reaction energies (0.13 and 0.28 eV), whose searches probably found different products. The other 2 weren't compared.", "In a random 44 steps with a whole barrier, a harder search from another seed moved that by a mean 0.04 eV (3%), and lowered no highest saddle by over 0.05 eV, but in two it found only a barrier 0.3 or 0.5 eV (5 or 48%) higher. Of eight with a partial or stray path, it lowered one by 1.05 eV (75% of those barriers' mean). Of 11 with no barrier, it gave a saddle in one. ", "Energies are electronic ones, extrapolated to no smearing, with no zero-point, thermal or entropy terms and no spin–orbit coupling. They hold for this slab and coverage, and the slab's size wasn't varied for this case."], "reacting_bonds": {"mechanism_searched": "The reacting Zr atom gains OH, and its O gains H. The learned potential found no product in which those two stay apart, so they may keep a dative bond (···).", "site_and_mechanism": "directly", "bonds_to_form": ["Zr81–O112", "O85–H113"], "bonds_to_break": ["O112–H113"], "bonds_free_to_break_or_stay": ["Zr81–O85"]}, "outcome": "One saddle was found on the path.", "values": [{"quantity": "barrier", "definition": "The energy of the saddle less that of the adsorbed complex. The path itself starts 0.06 eV above the latter, and no barrier between those two was calculated.", "eV": {"r²SCAN+rVV10": 0.82, "CCSD(T) on a cluster": 0.95, "HSE06-D3(BJ)": 0.84, "rev-vdW-DF2": 0.79, "RPBE": 0.8, "ωB97M-V on a cluster": 0.93}, "agreement": "The slab's 3 methods with dispersion span 0.05 eV, or 6% of r²SCAN+rVV10's value.", "zero_point_term_to_add_eV": {"r²SCAN+rVV10": -0.13}}, {"quantity": "saddle's energy from the gas", "definition": "The energy of the saddle less that of the reactants apart. It's negative where the saddle lies below the gas's level.", "eV": {"r²SCAN+rVV10": -0.28, "CCSD(T) on a cluster": -0.11, "HSE06-D3(BJ)": -0.13, "rev-vdW-DF2": -0.18, "RPBE": 0.33, "ωB97M-V on a cluster": -0.14}, "agreement": "The slab's 3 methods with dispersion agree on the sign, and span 0.15 eV, or 54% of r²SCAN+rVV10's value. RPBE, without dispersion, has the opposite sign to r²SCAN+rVV10.", "zero_point_term_to_add_eV": {"r²SCAN+rVV10": -0.02}}, {"quantity": "reverse barrier", "definition": "The energy of the saddle less that of the path's end.", "eV": {"r²SCAN+rVV10": 0.12, "CCSD(T) on a cluster": 0.2, "HSE06-D3(BJ)": 0.13, "rev-vdW-DF2": 0.09, "RPBE": 0.12, "ωB97M-V on a cluster": 0.2}, "agreement": "The slab's 3 methods with dispersion span 0.04 eV, or 33% of r²SCAN+rVV10's value.", "zero_point_term_to_add_eV": {"r²SCAN+rVV10": -0.1}}, {"quantity": "adsorption energy", "definition": "The energy of the adsorbed complex less that of the reactants apart. It's negative where the gas binds, before it reacts. Only places near the reacting sites were searched.", "eV": {"r²SCAN+rVV10": -1.1, "CCSD(T) on a cluster": -1.06, "HSE06-D3(BJ)": -0.97, "rev-vdW-DF2": -0.97, "RPBE": -0.47, "ωB97M-V on a cluster": -1.06}, "agreement": "The slab's 3 methods with dispersion agree on the sign, and span 0.13 eV, or 12% of r²SCAN+rVV10's value. RPBE, without dispersion, has the same sign as r²SCAN+rVV10.", "zero_point_term_to_add_eV": {"r²SCAN+rVV10": 0.11}}, {"quantity": "reaction energy", "definition": "The energy of the path's end less that of the reactants apart. It's negative where the step releases energy. The product is the minimum in which this path ends, and may not be the lowest.", "eV": {"r²SCAN+rVV10": -0.4, "CCSD(T) on a cluster": -0.31, "HSE06-D3(BJ)": -0.26, "rev-vdW-DF2": -0.27, "RPBE": 0.22, "ωB97M-V on a cluster": -0.33}, "agreement": "The slab's 3 methods with dispersion agree on the sign, and span 0.14 eV, or 35% of r²SCAN+rVV10's value. RPBE, without dispersion, has the opposite sign to r²SCAN+rVV10.", "zero_point_term_to_add_eV": {"r²SCAN+rVV10": 0.08}}, {"quantity": "reaction energy to the lowest product found", "definition": "The same equation's energy, to the lowest product of a separate search over sites and conformers, which a learned potential proposed and DFT relaxed. No path to that product was calculated. This case's series take this value. Its route or site: directly. In it O57 is bonded to H113, Si53 and Zr81; Zr81 is bonded to F111, O78, O112, O85 and O57; O112 is bonded to H114 and Zr81; H113 is bonded to O57.", "eV": {"r²SCAN+rVV10": -0.79, "HSE06-D3(BJ)": -0.65, "rev-vdW-DF2": -0.71, "RPBE": -0.17}, "agreement": "The slab's 3 methods with dispersion agree on the sign, and span 0.14 eV, or 18% of r²SCAN+rVV10's value. RPBE, without dispersion, has the same sign as r²SCAN+rVV10."}], "rate_constants": {"about": "log₁₀ of rates in s⁻¹ over one saddle at one site, by harmonic transition-state theory. Each takes its method's energies, and r²SCAN+rVV10's quantum vibrations of the atoms that the zero-point terms cover, with those under 50 cm⁻¹ raised to that. The spread is that of the methods with dispersion. It isn't the whole error, since tunnelling, other paths, anharmonic motion and the other atoms' entropy are left out. None is given where a barrier is too low for the theory, or from a molecule that the method binds by under 3kT. They haven't been checked against measurements, and aren't rates of growth or etching.", "tables": [{"of": "From the gas over the saddle. It's for a free site and an ideal gas at 1 Torr, and holds while adsorbed molecules mostly desorb again. None is given where they would mostly fill the site.", "rates": [{"celsius": 250, "log10_per_second": {"r²SCAN+rVV10": null, "CCSD(T) on a cluster": 3.5, "HSE06-D3(BJ)": 3.7, "rev-vdW-DF2": 4.1, "RPBE": -0.8, "ωB97M-V on a cluster": 3.7}}, {"celsius": 600, "log10_per_second": {"r²SCAN+rVV10": 4.0, "CCSD(T) on a cluster": 3.0, "HSE06-D3(BJ)": 3.2, "rev-vdW-DF2": 3.4, "RPBE": 0.5, "ωB97M-V on a cluster": 3.2}, "spread_in_decades": 1.0}]}, {"of": "From the adsorbed complex over the saddle. The molecule can desorb instead, so this doesn't rank gases by how readily they react.", "rates": [{"celsius": 25, "log10_per_second": {"r²SCAN+rVV10": 1.0, "CCSD(T) on a cluster": -1.2, "HSE06-D3(BJ)": 0.7, "rev-vdW-DF2": 1.5, "RPBE": 1.3, "ωB97M-V on a cluster": -0.8}, "spread_in_decades": 2.7}, {"celsius": 250, "log10_per_second": {"r²SCAN+rVV10": 6.1, "CCSD(T) on a cluster": 4.9, "HSE06-D3(BJ)": 6.0, "rev-vdW-DF2": 6.4, "RPBE": 6.3, "ωB97M-V on a cluster": 5.1}, "spread_in_decades": 1.5}, {"celsius": 600, "log10_per_second": {"r²SCAN+rVV10": 8.9, "CCSD(T) on a cluster": 8.2, "HSE06-D3(BJ)": 8.8, "rev-vdW-DF2": 9.1, "RPBE": 9.0, "ωB97M-V on a cluster": 8.3}, "spread_in_decades": 0.9}]}, {"of": "Backwards from the path's end over the saddle.", "rates": [{"celsius": 25, "log10_per_second": {"r²SCAN+rVV10": null, "CCSD(T) on a cluster": 10.8, "HSE06-D3(BJ)": null, "rev-vdW-DF2": null, "RPBE": null, "ωB97M-V on a cluster": 10.9}}, {"celsius": 250, "log10_per_second": {"r²SCAN+rVV10": null, "CCSD(T) on a cluster": 11.7, "HSE06-D3(BJ)": null, "rev-vdW-DF2": null, "RPBE": null, "ωB97M-V on a cluster": 11.7}}, {"celsius": 600, "log10_per_second": {"r²SCAN+rVV10": null, "CCSD(T) on a cluster": 12.1, "HSE06-D3(BJ)": null, "rev-vdW-DF2": null, "RPBE": null, "ωB97M-V on a cluster": 12.2}}]}]}, "states": {"about": "All of these are r²SCAN+rVV10's, unless a key names another method. An atom's number is its place in the cell, and a bonded neighbour is any atom within about 1.3 times the sum of the covalent radii, which at a saddle can be a mere contact. Energies count from the surface before the step, with any arriving gas far away. An imaginary wavenumber is from DFT's curvature along a direction that the optimiser's model gave, so its size is roughly a lower limit. Stiff vibrations are the harmonic ones above 1300 cm⁻¹, of the atoms around the reacting bonds alone. A slab's gap and edges are those of the whole thin slab at its k-points, surface states and underside included, so they aren't the material's own. Where a molecule has no bound empty level, its LUMO is a state of its box. The dipole is the whole cell's, and is positive where its positive end is on top. Bader's charges are from VASP's smooth valence density, in basins that critic2 found, and in tests lay up to 0.23 e from those of our DFT code (about 6% of Si's, and 10% of H's). ", "in_order": [{"state": "the surface before the step", "is": "a minimum", "lengths_Å": {"Zr81–O85": 1.94}, "bonded_neighbours_Å": {"Zr81": "F111 1.92, O85 1.94, O78 1.95, O57 1.95", "O85": "Si61 1.61, Zr81 1.94"}, "bader_charges_e": {"Zr81": 2.67, "O85": -1.45}, "gap_eV": {"r²SCAN+rVV10": 6.46, "HSE06-D3(BJ)": 7.64}, "band_edges_from_the_vacuum_eV": {"r²SCAN+rVV10": {"highest_filled": -8.23, "lowest_empty": -1.77}, "HSE06-D3(BJ)": {"highest_filled": -9.11, "lowest_empty": -1.47}}, "dipole_e_Å": -0.03, "angles_deg": {"Zr81–O85–Si61": 144}}, {"state": "the arriving gas", "is": "a molecule of H₂O", "lengths_Å": {"O112–H113": 0.96}, "stiff_vibrations_per_cm": [1629, 3778, 3882], "bonded_neighbours_Å": {"O112": "H113 0.96, H114 0.96", "H113": "O112 0.96"}, "bader_charges_e": {"O112": -1.25, "H113": 0.62}, "homo_lumo_gap_eV": {"r²SCAN+rVV10": 7.19, "HSE06-D3(BJ)": 7.95}}, {"state": "the adsorbed complex", "is": "a minimum off the path, the lowest that was found with the gas whole, which may lie at another site", "energy_eV": -1.1, "lengths_Å": {"O112–H113": 1.0, "O112–Zr81": 2.22, "H113–O97": 1.61}, "stiff_vibrations_per_cm": [1608, 3088, 3808], "bonded_neighbours_Å": {"Zr81": "O85 1.95, O78 1.95, O57 2.03, O112 2.22, F111 1.97", "O97": "H101 0.98, Si73 1.65", "O112": "H114 0.96, H113 1.00, Zr81 2.22", "H113": "O112 1.00"}, "bader_charges_e": {"Zr81": 2.72, "O97": -1.48, "O112": -1.36, "H113": 0.72, "sum over the atoms from the gas": 0.03}, "gap_eV": {"r²SCAN+rVV10": 6.45, "HSE06-D3(BJ)": 7.46}, "dipole_e_Å": 0.2}, {"state": "the path's start", "is": "a minimum", "energy_eV": -1.04, "lengths_Å": {"Zr81–O112": 2.29, "O85–H113": 3.31, "O112–H113": 0.98, "Zr81–O85": 1.96}}, {"state": "the saddle", "is": "a saddle", "energy_eV": -0.28, "lengths_Å": {"Zr81–O112": 2.12, "O85–H113": 1.15, "O112–H113": 1.28, "Zr81–O85": 2.19}, "angles_deg": {"H113–O112–Zr81": 79, "O85–Zr81–O112": 64, "O112–H113–O85": 138, "Zr81–O85–H113": 79}, "imaginary_wavenumber_per_cm": 700, "stiff_vibrations_per_cm": [1836, 3873], "bonded_neighbours_Å": {"Zr81": "O57 1.94, O78 1.95, O112 2.12, O85 2.19, F111 1.95", "O85": "H113 1.15, Si61 1.63, Zr81 2.19", "O112": "H114 0.96, Zr81 2.12", "H113": "O85 1.15"}, "bader_charges_e": {"Zr81": 2.71, "O85": -1.49, "O112": -1.34, "H113": 0.67, "sum over the atoms from the gas": 0.01}, "gap_eV": {"r²SCAN+rVV10": 6.09, "HSE06-D3(BJ)": 7.35}, "dipole_e_Å": 0.15}, {"state": "the path's end", "is": "a minimum", "energy_eV": -0.4, "lengths_Å": {"Zr81–O112": 2.02, "O85–H113": 0.99, "O112–H113": 1.75, "Zr81–O85": 2.29}, "stiff_vibrations_per_cm": [3370, 3869], "bonded_neighbours_Å": {"Zr81": "F111 1.95, O57 1.96, O78 1.97, O112 2.02, O85 2.29", "O85": "H113 0.99, Si61 1.65, Zr81 2.29", "O112": "H114 0.96, Zr81 2.02", "H113": "O85 0.99"}, "bader_charges_e": {"Zr81": 2.7, "O85": -1.51, "O112": -1.33, "H113": 0.72, "sum over the atoms from the gas": 0.05}, "gap_eV": {"r²SCAN+rVV10": 6.17, "HSE06-D3(BJ)": 7.47}, "dipole_e_Å": 0.05}]}, "structures": {"about": "Positions in Å of the reacting groups and the atoms that hold them, with the vacuum along +z. The minima and saddles are r²SCAN+rVV10's. The slab is periodic in its plane, so two bonded atoms may be printed a cell apart.", "the path's start": "O57 5.14 10.93 11.76; Si61 7.41 14.15 11.89; O78 3.41 13.23 12.43; Zr81 4.92 12.25 13.21; O85 6.39 13.51 12.96; F111 3.75 11.78 14.76; O112 6.18 10.90 14.56; H113 6.78 10.39 13.99; H114 5.62 10.26 15.02", "the saddle": "O57 5.12 10.84 11.72; Si61 7.46 14.15 11.83; O78 3.46 13.16 12.49; Zr81 4.85 12.01 13.24; O85 6.42 13.49 12.89; F111 3.71 11.10 14.55; O112 6.26 12.27 14.80; H113 6.67 13.15 13.96; H114 6.21 12.33 15.76", "the path's end": "O57 5.16 10.87 11.75; Si61 7.49 14.15 11.80; O78 3.44 13.18 12.52; Zr81 4.77 11.97 13.33; O85 6.44 13.45 12.87; F111 3.58 10.89 14.45; O112 5.89 12.38 14.95; H113 6.74 13.40 13.81; H114 5.78 12.04 15.84"}, "run_times": ["search for the lowest product with the learned potential PET-MAD and D3(BJ), 2 runs (114 atoms): 395 to 434 s each on 16 vCPUs (AMD EPYC, Intel Xeon).", "search for the step's paths with the learned potential PET-MAD and D3(BJ) (114 atoms): 3,661 s on 16 vCPUs (AMD EPYC).", "starts for a second search with the learned potential PET-MAD and D3(BJ) (114 atoms): 348 s on 8 vCPUs (AMD EPYC).", "searches for saddles and their ends with a learned potential, and not DFT (114 atoms): 31 s on one shared H100.", "single points on a second search's paths with the learned potential PET-MAD and D3(BJ) (114 atoms): 162 s on 4 vCPUs (AMD EPYC).", "first guesses at the step's saddles with the learned potential PET-MAD and D3(BJ) (114 atoms): 196 s on 16 vCPUs (Intel Xeon).", "relaxations with a learned potential, and not DFT (114 atoms): 25 s on one shared H100.", "checks of the proposed structures with the learned potential PET-MAD and D3(BJ) (114 atoms): 20 s on 8 vCPUs (Intel Xeon).", "single points of a molecule or a capped cluster in HSE06-D3(BJ), ωB97M-V, r²SCAN+rVV10, in a triple-zeta basis, in PySCF, 5 runs (3 to 14 atoms): 12 to 133 s each on 8 vCPUs (AMD EPYC, Intel Xeon).", "CCSD(T) of a molecule or a capped cluster in a triple-zeta basis, with MP2 in a quadruple-zeta one, in PySCF, 4 runs (11 to 14 atoms): 227 to 455 s each on 16 vCPUs (AMD EPYC, Intel Xeon).", "CCSD(T) of a molecule or a capped cluster in a triple-zeta basis, with MP2 in a quadruple-zeta one, in PySCF (3 atoms): 6 s on 8 vCPUs (AMD EPYC)."]}